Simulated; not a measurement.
{"formula": "C13H14F3NO3", "space_group": "P2_1", "property": "relaxed structure and formation energy", "method": {"name": "r²SCAN+rVV10", "program": "dft", "known_error": "On molecular and organic crystals with hydrogen in our tests, none with a Hubbard U, it put 14 formation energies 0.1 eV per atom below their measured enthalpies, and made volumes 5% too small, on average. Its competing phases and elements may have used any of our builds. Put on one zero, their energies agreed within 0.13 meV per atom in nine of ten, but about one magnetic run in fifty ended in another state."}, "notes": ["The hull is built from a list of measured and predicted phases of these elements, in the same method. Most of those were relaxed by a learned potential and then loosely by DFT, which in a few left the potential's cell as it was.", "The formation energy leaves out zero-point energy, which matters with so much hydrogen, and in our tests those of compounds rich in N–H bonds lay 0.06 to 0.19 eV per atom below their measured enthalpies.", "The cohesive energy is relative to free atoms, and not to free molecules.", "An organic compound can lie far above the hull and still keep, since its bonds change only over high barriers.", "The groups are judged by their atoms' distances, and leave out bonds to metals.", "A label such as C1 counts that element's sites, in the structure's order.", "The formation energy is relative to graphite, H₂ molecules, O₂ molecules, N₂ molecules and F₂ molecules.", "Our list of phases has no other structure of this formula, so none was compared.", "In a crystal of molecules, the gap in r²SCAN+rVV10 was typically 35 to 45% narrower than by G₀W₀ in our tests."], "structure": {"cell": {"a": 7.852, "b": 6.255, "c": 13.234, "beta": 102.84}, "sites": [["C", "2a", 0.0159, 0, 0.3495], ["C", "2a", 0.028, 0.838, 0.8992], ["C", "2a", 0.0804, 0.6915, 0.8208], ["C", "2a", 0.077, 0.1415, 0.2696], ["C", "2a", 0.157, 0.9657, 0.4455], ["C", "2a", 0.2016, 0.1292, 0.5184], ["C", "2a", 0.2279, 0.0422, 0.2315], ["C", "2a", 0.2476, 0.7725, 0.4633], ["C", "2a", 0.3156, 0.4337, 0.8582], ["C", "2a", 0.3317, 0.0995, 0.6075], ["C", "2a", 0.3776, 0.7416, 0.5524], ["C", "2a", 0.3883, 0.2327, 0.9207], ["C", "2a", 0.4192, 0.9048, 0.6251], ["H", "2a", 0.0263, 0.345, 0.6858], ["H", "2a", 0.0651, 0.6088, 0.0842], ["H", "2a", 0.0979, 0.5748, 0.6298], ["H", "2a", 0.1035, 0.4294, 0.9255], ["H", "2a", 0.1185, 0.2957, 0.3061], ["H", "2a", 0.133, 0.2808, 0.5051], ["H", "2a", 0.1795, 0.7736, 0.7887], ["H", "2a", 0.191, 0.889, 0.1934], ["H", "2a", 0.2155, 0.6446, 0.4067], ["H", "2a", 0.2754, 0.1451, 0.1772], ["H", "2a", 0.3381, 0.0118, 0.2959], ["H", "2a", 0.3651, 0.2288, 0.663], ["H", "2a", 0.4458, 0.5897, 0.5644], ["H", "2a", 0.4814, 0.3799, 0.3047], ["O", "2a", 0.0461, 0.7971, 0.9916], ["O", "2a", 0.0422, 0.5181, 0.1413], ["O", "2a", 0.3988, 0.5106, 0.7999], ["N", "2a", 0.1616, 0.5025, 0.8733], ["F", "2a", 0.3057, 0.1869, 0.9968], ["F", "2a", 0.3726, 0.0619, 0.8577], ["F", "2a", 0.4419, 0.7566, 0.0363]], "relaxed_in": "r²SCAN+rVV10", "before_relaxation": {"source": "a measured one from the Crystallography Open Database", "space_group": "P2_1", "cell": {"a": 7.992, "b": 6.385, "c": 13.446, "beta": 103.18}, "sites": [["C", "2a", 0.0199, 0, 0.3492], ["C", "2a", 0.022, 0.8243, 0.8991], ["C", "2a", 0.0738, 0.684, 0.8204], ["C", "2a", 0.0816, 0.1325, 0.2685], ["C", "2a", 0.1591, 0.9673, 0.445], ["C", "2a", 0.2029, 0.1283, 0.5162], ["C", "2a", 0.2264, 0.0256, 0.2309], ["C", "2a", 0.2472, 0.7788, 0.4641], ["C", "2a", 0.3109, 0.4365, 0.8571], ["C", "2a", 0.3305, 0.0997, 0.605], ["C", "2a", 0.3744, 0.7485, 0.5529], ["C", "2a", 0.3855, 0.2399, 0.918], ["C", "2a", 0.4151, 0.9091, 0.6234], ["H", "2a", 0.0197, 0.362, 0.6807], ["H", "2a", 0.0657, 0.5798, 0.0936], ["H", "2a", 0.0793, 0.5706, 0.6326], ["H", "2a", 0.1085, 0.4264, 0.9127], ["H", "2a", 0.1273, 0.2677, 0.3014], ["H", "2a", 0.1451, 0.2591, 0.504], ["H", "2a", 0.1599, 0.7618, 0.7911], ["H", "2a", 0.1864, 0.8899, 0.2005], ["H", "2a", 0.2203, 0.6683, 0.4157], ["H", "2a", 0.261, 0.1141, 0.1794], ["H", "2a", 0.3249, 0.0042, 0.2885], ["H", "2a", 0.3594, 0.2107, 0.6529], ["H", "2a", 0.4329, 0.6182, 0.565], ["H", "2a", 0.499, 0.3889, 0.3157], ["O", "2a", 0.0415, 0.7829, 0.9896], ["O", "2a", 0.0489, 0.5014, 0.1406], ["O", "2a", 0.3904, 0.5149, 0.7997], ["N", "2a", 0.1583, 0.4985, 0.8717], ["F", "2a", 0.3143, 0.1991, 0.9958], ["F", "2a", 0.3617, 0.0718, 0.8583], ["F", "2a", 0.4471, 0.759, 0.0453]]}}, "values": {"formation_energy_eV_per_atom": -0.464, "energy_above_hull_meV_per_atom": 222, "cohesive_energy_eV_per_atom": 4.84, "band_gap_eV": 3.97, "gap_is_direct": true, "least_direct_gap_eV": 3.97, "density_g_per_cm3": 1.52, "volume_Å3_per_atom": 9.32, "magnetic_order": "none", "covalent_groups_of_non_metals_per_formula_unit": {"C13H14F3NO3": 1}, "dimensions_of_bonding": 0, "is_polar": true, "nearest_neighbours_Å": {"H–O": 0.99, "H–N": 1.02, "C–H": 1.08, "C–O": 1.22, "C–F": 1.34, "C–C": 1.39}, "neighbours": {"C1": "2 H at 1.10 Å (107° apart) and 2 C at 1.50 and 1.54 Å (C–C–C 112°)", "C2": "2 O at 1.23 and 1.31 Å (122° apart) and 1 C at 1.51 Å", "C3": "1 H at 1.09 Å, 1 N at 1.45 Å and 2 C at 1.51 and 1.55 Å", "C4": "1 H at 1.10 Å and 3 C (1 at 1.52, 1 at 1.54 and 1 at 1.55 Å)", "C5": "3 C (2 at 1.40 and 1 at 1.50 Å)", "C6, C8, C10, C11 and C13": "1 H at 1.08 to 1.09 Å and 2 C at 1.39 to 1.40 Å (C–C–C 120 to 121°)", "C7": "3 H at 1.09 Å and 1 C at 1.52 Å", "C9": "1 O at 1.22 Å, 1 N at 1.34 Å (O–C–N 127°) and 1 C at 1.54 Å", "C12": "3 F at 1.34 Å and 1 C at 1.54 Å", "H1, H3, H5, H6, H7, H8, H9, H10, H11, H12, H13 and H14": "1 C at 1.08 to 1.10 Å", "H2": "1 O at 0.99 Å, facing 1 O at 1.68 Å (O–H···O 162°)", "H4": "1 N at 1.02 Å, facing 1 O at 1.96 Å (N–H···O 170°)", "O1 and O3": "1 C at 1.22 to 1.23 Å", "O2": "1 H at 0.99 Å and 1 C at 1.31 Å", "N": "1 H at 1.02 Å and 2 C at 1.34 and 1.45 Å (C–N–C 121°)", "F1, F2 and F3": "1 C at 1.34 Å"}, "lowest_mixture_of_other_formulas": [{"formula": "C", "share_of_atoms": 0.368}, {"formula": "NH4HF2", "space_group": "Pmna", "share_of_atoms": 0.235, "formation_energy_eV_per_atom": -1.183, "structure_is_from": "the Materials Project"}, {"formula": "H2O", "space_group": "R-3", "share_of_atoms": 0.176, "formation_energy_eV_per_atom": -1.067, "structure_is_from": "the Materials Project"}, {"formula": "(H3O)F", "space_group": "Pnma", "share_of_atoms": 0.147, "formation_energy_eV_per_atom": -1.363, "structure_is_from": "the Materials Project"}, {"formula": "CH4", "space_group": "I-43m", "share_of_atoms": 0.073, "formation_energy_eV_per_atom": -0.258, "structure_is_from": "the Materials Project"}], "energy_above_that_mixture_meV_per_atom": 222}, "measured": ["Measured at 123 K: a = 7.992 Å, b = 6.385 Å, c = 13.446 Å and β = 103.18° (Pettit et al., Journal of natural products, 2011; COD 1501809). The relaxed volume is 5.1% smaller. In the measured cell, the relaxed fractional coordinates put every atom but H within 0.13 Å of its measured place, and every H within 0.23 Å. A measured place of H is often rough, above all where it was found with X-rays, which hardly see H and put it too near the atom that it is bonded to."], "notes_on_the_results": {"notes": ["DFT reaches this structure both by itself and after a learned potential has taken the relaxation's first steps. No distortion of lower symmetry was looked for, except any that an order of spins or orbitals brings, so the crystal may be unstable against one.", "Its volume ends 5% smaller than in the measured structure from which it began. The calculation leaves out thermal and zero-point expansion.", "The strongest bonds, judged by their lengths, form separate C₁₃H₁₄O₃NF₃ groups, and the shortest contact between those is H–O at 1.68 Å. Between atoms other than H it is O–O at 2.65 Å.", "No moments survive from a start with parallel spins.", "The band gap is direct, at the zone-boundary point k = (0.5, 0, 0). The valence bands are as high at the zone-boundary point k = (0.5, 0, −0.5), to within 0.01 eV. Here k is in the reciprocal axes of the conventional cell."]}, "run_times": {"relaxation_and_ground_state": ["The learned potential PET-MAD, first guess at the structure, which DFT may not use (68 atoms): 58 s on 4 vCPUs (AMD EPYC).", "r²SCAN+rVV10 single point, 2 runs (68 atoms, 18 k-points, spin-polarised): 17 to 27 s each on 16 vCPUs.", "r²SCAN+rVV10 relaxation, 4 runs (68 atoms): from 16 s (12 k-points, 3 steps) to 52 s (12 k-points, 11 steps) on 16 vCPUs, summing to 2.1 min.", "r²SCAN+rVV10 single point with band energies, 2 runs (68 atoms, 18 k-points): 17 s (bands at 22 k-points) and 27 s (bands at 55 k-points) on 16 vCPUs (AMD EPYC).", "Together these used 60 vCPU-minutes."]}}